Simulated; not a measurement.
{"formula": "YbP", "space_group": "Fm-3m", "property": "stiffness", "units": {"bulk modulus": "GPa", "isotropic shear modulus": "GPa", "isotropic Young's modulus": "GPa", "elastic constant C₁₁": "GPa", "elastic constant C₁₂": "GPa", "elastic constant C₁₃": "GPa", "elastic constant C₃₃": "GPa", "elastic constant C₄₄": "GPa", "elastic constant C₆₆": "GPa"}, "notes": ["The starting structure is a calculated one from the Materials Project, with 2 atoms in the primitive cell.", "Each ground state has the lowest of a few collinear magnetic orders, which needn't be the real crystal's.", "A method without structure_from relaxed the crystal itself. Its time sums all of its runs on this crystal, with any search of magnetic orders. A method with structure_from starts from that ground state, whose runs its time leaves out, and so does one with relaxed_again_from, which then relaxes the crystal by its own method. Runs on elements and free atoms, which many crystals share, are mostly left out too. Machines differ, so like runs' times can differ severalfold. K-points are counted before symmetry."], "calculated": {"the local density approximation": [{"method": "LDA", "program": "our DFT code", "structure_from": "LDA", "calculation": "small strains", "values": {"bulk modulus": 78.5, "isotropic shear modulus": 47.2, "isotropic Young's modulus": 118, "isotropic Poisson's ratio": 0.25, "elastic constant C₁₁": 209, "elastic constant C₁₂": 13.2, "elastic constant C₁₃": 13.2, "elastic constant C₃₃": 209, "elastic constant C₄₄": 27.6, "elastic constant C₆₆": 27.6}, "vCPU_hours": 0.04, "longest_run": "Our DFT code, LDA relaxation in a fixed cell for the elastic constants (2 atoms, 21×21×21 k-mesh, 1 step): 5 s on 16 vCPUs (AMD EPYC)"}], "GGAs": [{"method": "AM05", "program": "VASP 6.6.1", "structure_from": "AM05", "calculation": "small strains", "values": {"bulk modulus": 72.8, "isotropic shear modulus": 43.1, "isotropic Young's modulus": 108, "isotropic Poisson's ratio": 0.253, "elastic constant C₁₁": 189, "elastic constant C₁₂": 14.7, "elastic constant C₁₃": 14.7, "elastic constant C₃₃": 189, "elastic constant C₄₄": 25.8, "elastic constant C₆₆": 25.8}}, {"method": "BLYP", "program": "our DFT code", "structure_from": "BLYP", "calculation": "small strains", "values": {"bulk modulus": 59.5, "isotropic shear modulus": 35.4, "isotropic Young's modulus": 88.5, "isotropic Poisson's ratio": 0.252, "elastic constant C₁₁": 137, "elastic constant C₁₂": 20.7, "elastic constant C₁₃": 20.7, "elastic constant C₃₃": 137, "elastic constant C₄₄": 25.0, "elastic constant C₆₆": 25.0}, "vCPU_hours": 0.062, "longest_run": "Our DFT code, BLYP relaxation in a fixed cell for the elastic constants (2 atoms, 20×20×20 k-mesh, 1 step): 9 s on 16 vCPUs (Intel Xeon)"}, {"method": "PBE", "program": "our DFT code", "structure_from": "PBE", "calculation": "small strains", "values": {"bulk modulus": 66.5, "isotropic shear modulus": 39.4, "isotropic Young's modulus": 98.7, "isotropic Poisson's ratio": 0.253, "elastic constant C₁₁": 165, "elastic constant C₁₂": 17.1, "elastic constant C₁₃": 17.1, "elastic constant C₃₃": 165, "elastic constant C₄₄": 25.0, "elastic constant C₆₆": 25.0}, "vCPU_hours": 0.067, "longest_run": "Our DFT code, PBE relaxation in a fixed cell for the elastic constants (2 atoms, 21×21×21 k-mesh, 1 step): 10 s on 16 vCPUs (Intel Xeon)"}, {"method": "PBEsol", "program": "our DFT code", "structure_from": "PBEsol", "calculation": "small strains", "values": {"bulk modulus": 73.0, "isotropic shear modulus": 43.8, "isotropic Young's modulus": 109, "isotropic Poisson's ratio": 0.25, "elastic constant C₁₁": 191, "elastic constant C₁₂": 14.0, "elastic constant C₁₃": 14.0, "elastic constant C₃₃": 191, "elastic constant C₄₄": 26.2, "elastic constant C₆₆": 26.2}, "vCPU_hours": 0.053, "longest_run": "Our DFT code, PBEsol relaxation in a fixed cell for the elastic constants (2 atoms, 21×21×21 k-mesh, 1 step): 6 s on 16 vCPUs (AMD EPYC)"}, {"method": "revPBE", "program": "our DFT code", "structure_from": "revPBE", "calculation": "small strains", "values": {"bulk modulus": 62.0, "isotropic shear modulus": 36.9, "isotropic Young's modulus": 92.3, "isotropic Poisson's ratio": 0.252, "elastic constant C₁₁": 151, "elastic constant C₁₂": 17.3, "elastic constant C₁₃": 17.3, "elastic constant C₃₃": 151, "elastic constant C₄₄": 24.1, "elastic constant C₆₆": 24.1}, "vCPU_hours": 0.053, "longest_run": "Our DFT code, revPBE relaxation in a fixed cell for the elastic constants (2 atoms, 20×20×20 k-mesh, 1 step): 8 s on 16 vCPUs (AMD EPYC)"}, {"method": "RPBE", "program": "our DFT code", "structure_from": "RPBE", "calculation": "small strains", "values": {"bulk modulus": 60.5, "isotropic shear modulus": 36.0, "isotropic Young's modulus": 90.1, "isotropic Poisson's ratio": 0.252, "elastic constant C₁₁": 147, "elastic constant C₁₂": 17.5, "elastic constant C₁₃": 17.5, "elastic constant C₃₃": 147, "elastic constant C₄₄": 23.8, "elastic constant C₆₆": 23.8}, "vCPU_hours": 0.058, "longest_run": "Our DFT code, RPBE relaxation in a fixed cell for the elastic constants (2 atoms, 20×20×20 k-mesh, 1 step): 8 s on 16 vCPUs (AMD EPYC)"}], "GGAs with dispersion forces": [{"method": "BEEF-vdW", "program": "VASP 6.6.1", "structure_from": "BEEF-vdW", "calculation": "small strains", "values": {"bulk modulus": 61.4, "isotropic shear modulus": 36.2, "isotropic Young's modulus": 90.7, "isotropic Poisson's ratio": 0.254, "elastic constant C₁₁": 153, "elastic constant C₁₂": 15.8, "elastic constant C₁₃": 15.8, "elastic constant C₃₃": 153, "elastic constant C₄₄": 22.9, "elastic constant C₆₆": 22.9}}, {"method": "optB86b-vdW", "program": "VASP 6.6.1", "structure_from": "optB86b-vdW", "calculation": "small strains", "values": {"bulk modulus": 71.5, "isotropic shear modulus": 41.9, "isotropic Young's modulus": 105, "isotropic Poisson's ratio": 0.255, "elastic constant C₁₁": 183, "elastic constant C₁₂": 15.7, "elastic constant C₁₃": 15.7, "elastic constant C₃₃": 183, "elastic constant C₄₄": 25.4, "elastic constant C₆₆": 25.4}}, {"method": "optB88-vdW", "program": "VASP 6.6.1", "structure_from": "optB88-vdW", "calculation": "small strains", "values": {"bulk modulus": 69.6, "isotropic shear modulus": 40.6, "isotropic Young's modulus": 102, "isotropic Poisson's ratio": 0.256, "elastic constant C₁₁": 174, "elastic constant C₁₂": 17.5, "elastic constant C₁₃": 17.5, "elastic constant C₃₃": 174, "elastic constant C₄₄": 25.3, "elastic constant C₆₆": 25.3}}, {"method": "PBE+D3", "program": "our DFT code", "structure_from": "PBE+D3", "calculation": "small strains", "values": {"bulk modulus": 72.4, "isotropic shear modulus": 43.8, "isotropic Young's modulus": 109, "isotropic Poisson's ratio": 0.248, "elastic constant C₁₁": 193, "elastic constant C₁₂": 11.9, "elastic constant C₁₃": 11.9, "elastic constant C₃₃": 193, "elastic constant C₄₄": 25.6, "elastic constant C₆₆": 25.6}, "vCPU_hours": 0.044, "longest_run": "Our DFT code, PBE+D3 relaxation in a fixed cell for the elastic constants (2 atoms, 21×21×21 k-mesh, 1 step): 5 s on 16 vCPUs (AMD EPYC)"}, {"method": "rev-vdW-DF2", "program": "VASP 6.6.1", "structure_from": "rev-vdW-DF2", "calculation": "small strains", "values": {"bulk modulus": 70.2, "isotropic shear modulus": 41.7, "isotropic Young's modulus": 104, "isotropic Poisson's ratio": 0.252, "elastic constant C₁₁": 181, "elastic constant C₁₂": 15.0, "elastic constant C₁₃": 15.0, "elastic constant C₃₃": 181, "elastic constant C₄₄": 25.3, "elastic constant C₆₆": 25.3}}, {"method": "revPBE+D3", "program": "our DFT code", "structure_from": "revPBE+D3", "calculation": "small strains", "values": {"bulk modulus": 73.1, "isotropic shear modulus": 45.3, "isotropic Young's modulus": 113, "isotropic Poisson's ratio": 0.243, "elastic constant C₁₁": 205, "elastic constant C₁₂": 7.0, "elastic constant C₁₃": 7.0, "elastic constant C₃₃": 205, "elastic constant C₄₄": 25.2, "elastic constant C₆₆": 25.2}, "vCPU_hours": 0.053, "longest_run": "Our DFT code, revPBE+D3 relaxation in a fixed cell for the elastic constants (2 atoms, 21×21×21 k-mesh, 1 step): 7 s on 16 vCPUs (AMD EPYC)"}, {"method": "rVV10", "program": "VASP 6.6.1", "structure_from": "rVV10", "calculation": "small strains", "values": {"bulk modulus": 69.2, "isotropic shear modulus": 40.3, "isotropic Young's modulus": 101, "isotropic Poisson's ratio": 0.256, "elastic constant C₁₁": 168, "elastic constant C₁₂": 19.6, "elastic constant C₁₃": 19.6, "elastic constant C₃₃": 168, "elastic constant C₄₄": 26.1, "elastic constant C₆₆": 26.1}}, {"method": "vdW-DF-cx", "program": "VASP 6.6.1", "structure_from": "vdW-DF-cx", "calculation": "small strains", "values": {"bulk modulus": 71.8, "isotropic shear modulus": 43.0, "isotropic Young's modulus": 108, "isotropic Poisson's ratio": 0.25, "elastic constant C₁₁": 189, "elastic constant C₁₂": 13.1, "elastic constant C₁₃": 13.1, "elastic constant C₃₃": 189, "elastic constant C₄₄": 25.5, "elastic constant C₆₆": 25.5}}, {"method": "vdW-DF2", "program": "VASP 6.6.1", "structure_from": "vdW-DF2", "calculation": "small strains", "values": {"bulk modulus": 59.8, "isotropic shear modulus": 35.2, "isotropic Young's modulus": 88.2, "isotropic Poisson's ratio": 0.254, "elastic constant C₁₁": 137, "elastic constant C₁₂": 21.2, "elastic constant C₁₃": 21.2, "elastic constant C₃₃": 137, "elastic constant C₄₄": 24.9, "elastic constant C₆₆": 24.9}}, {"method": "vdW-DF3-opt2", "program": "VASP 6.6.1", "structure_from": "vdW-DF3-opt2", "calculation": "small strains", "values": {"bulk modulus": 70.8, "isotropic shear modulus": 42.2, "isotropic Young's modulus": 106, "isotropic Poisson's ratio": 0.251, "elastic constant C₁₁": 183, "elastic constant C₁₂": 14.5, "elastic constant C₁₃": 14.5, "elastic constant C₃₃": 183, "elastic constant C₄₄": 25.5, "elastic constant C₆₆": 25.5}}], "meta-GGAs": [{"method": "OFR2", "program": "VASP 6.6.1", "structure_from": "OFR2", "calculation": "small strains", "values": {"bulk modulus": 79.4, "isotropic shear modulus": 44.8, "isotropic Young's modulus": 113, "isotropic Poisson's ratio": 0.263, "elastic constant C₁₁": 192, "elastic constant C₁₂": 23.3, "elastic constant C₁₃": 23.3, "elastic constant C₃₃": 192, "elastic constant C₄₄": 28.5, "elastic constant C₆₆": 28.5}}, {"method": "r²SCAN+D4", "program": "our DFT code", "structure_from": "r²SCAN+D4", "calculation": "small strains", "magnetic_order_of_its_ground_state": "ferromagnetic, undecided", "values": {"bulk modulus": 78.1, "isotropic shear modulus": 39.8, "isotropic Young's modulus": 102, "isotropic Poisson's ratio": 0.282, "elastic constant C₁₁": 187, "elastic constant C₁₂": 23.6, "elastic constant C₁₃": 23.6, "elastic constant C₃₃": 187, "elastic constant C₄₄": 23.5, "elastic constant C₆₆": 23.5}, "vCPU_hours": 13, "longest_run": "Our DFT code, r²SCAN+D4 relaxation in a fixed cell for the elastic constants, with its SCF unconverged (4 atoms, 19×19×19 k-mesh, spin-polarised): 12 min on 16 vCPUs (Intel Xeon)"}]}, "without_a_value": [{"methods": ["small strains, on r²SCAN in our DFT code"], "why": "It ran, and gave no value of this that we count. Its report says: Stiffness: no result. A strained cell's electrons did not reach self-consistency."}, {"methods": ["small strains, on r²SCAN+rVV10 in our DFT code", "small strains, on r²SCAN+D3 in our DFT code"], "why": "It ran, and gave no value of this that we count. Its report says: Stiffness: no reliable result. The energy jumps in a strained cell, as it does where the electrons end in another state, so the stresses give no reliable elastic constants."}, {"methods": ["small strains, on LAK in VASP", "small strains, on r²SCAN in VASP", "small strains, on SCAN in VASP"], "why": "It ran, and gave no value of this that we count. Its report says: Stiffness: no result. A strained cell's calculation didn't finish."}, {"methods": ["small strains in HSE06, on HSE06 in our DFT code", "small strains in a hybrid, on HSEsol in our DFT code", "small strains in a hybrid, on PBE0 in our DFT code", "small strains in a hybrid, on B3LYP in our DFT code"], "why": "It gave no result. The electrons did not reach self-consistency."}, {"methods": ["small strains in HSE06, on HSE06+D3 in our DFT code"], "why": "It ran, and gave no value of this that we count. Its report says: There are no reliable elastic constants in HSE06+D3. A strained cell lies 82.2 meV per atom lower than it would if its stress were linear in the strain, so the stresses give no reliable elastic constants. That can happen where a strain lets an open shell's orbitals or spins settle into another state, or where the crystal is near an instability."}, {"methods": ["small strains in a hybrid, on r²SCANh in our DFT code", "small strains in a hybrid, on r²SCAN0 in our DFT code"], "why": "Our set-up doesn't run it: It has no ground state to start from. The electrons did not reach self-consistency."}, {"methods": ["small strains, on revTPSS in VASP"], "why": "It ran, and gave no value of this that we count. Its report says: Stiffness: no reliable result. A strained cell lies 1.5 meV per atom lower than it would if its stress were linear in the strain, so the stresses give no reliable elastic constants. That can happen where a strain lets an open shell's orbitals or spins settle into another state, or where the crystal is near an instability."}, {"methods": ["small strains, on MS2 in VASP"], "why": "Our set-up doesn't run it: It has no ground state to start from. The electrons settled in another state when the bands were calculated."}]}